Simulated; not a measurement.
{"formula": "Sc3Au4Zn", "space_group": "P4/mmm", "property": "Bader charges", "method": {"name": "r²SCAN, with Bader's analysis of the density", "program": "our DFT code", "known_error": "In our tests on over 100 crystals, our DFT code's and VASP's mean charges of an element differed by 0.01 e in the median, and by about 0.3 e at most, in perchlorates, where our DFT code's match a calculation with all the electrons."}, "notes": ["Sites are numbered by element in the order of the structure's list, and are given only where an element's atoms differ by 0.05 e or more.", "A Bader charge is not an oxidation state: in a salt it's usually smaller, and in an alloy it also counts how the atoms share the space.", "Our own script averages the atoms' charges, and gives any maximum of the density on a bond between two like atoms of a non-metal or metalloid to those atoms.", "Electrons between the atoms, as in an electride, count as an atom's unless the density has a maximum there.", "The values leave out spin–orbit coupling."], "values": {"mean_charges_e": {"Sc": 1.67, "Au": -1.36, "Zn": 0.45}, "charges_of_unlike_sites_e": {"Au1": -1.61, "Au2": -1.12}, "mean_basin_volumes_Å3": {"Sc": 10.8, "Au": 25.5, "Zn": 13.0}}, "structure": {"cell": {"a": 3.334, "c": 13.266}, "sites": [["Sc", "1a", 0, 0, 0], ["Sc", "2g", 0, 0, 0.2624], ["Au", "2h", 0.5, 0.5, 0.129], ["Au", "2h", 0.5, 0.5, 0.3858], ["Zn", "1b", 0, 0, 0.5]], "relaxed_in": "r²SCAN", "starting_structure": "a calculated one from the Alexandria database"}, "ground_state": {"method": "r²SCAN", "program": "our DFT code", "energy_above_hull_meV_per_atom": 67, "magnetic_order": "none"}, "run_times": {"this_property": ["Our DFT code, r²SCAN single point with Bader charges (8 atoms, 576 k-points): 23 s on 4 vCPUs (AMD EPYC)."]}}